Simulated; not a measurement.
{"material": "amorphous SrTiO₃ on monolayer WS₂", "family": "amorphous insulators on monolayer channels", "design": {"channel": "WS2", "host": "Ti", "guest": "Sr", "share": 0.5, "nitrogen": 0}, "what": "one periodic stack of amorphous SrTiO₃ and monolayer WS₂, with two interfaces", "formula": "Sr23Ti23W12H8O73S24", "method": "A stack is periodic, with one perfect trigonal prismatic sheet of 12 formula units between the two faces of a film of the insulator. The film was melted and quenched alone by the learned potential PET-MAD, with every mass set to 25 u, and four hydrogens on each face, which extra anions balance (two H₂O in an oxide). Restraints kept it within 21 Å, the anions apart, and each hydrogen on an anion near its face. That potential, with D3's dispersion, laid the sheet on the film and set the stack's height. Then r²SCAN+rVV10 relaxed its atoms for up to about eight steps at Γ, and r²SCAN at one other k-point lined up the sheet and the film's middle by the potentials at their atoms. The insulator's edges are medians over 6 cells of the glass alone, which PET-MAD quenched and r²SCAN relaxed. They are from PBE0 with 1/ε∞ of exact exchange, in one snapshot of PET-MAD's zero-point and 300 K vibrations. The sheet is cut from the 2H crystal, as r²SCAN+rVV10 relaxes that. Its edges are the free sheet's in HSE06, each moved as spin–orbit coupling moves r²SCAN's. The code is our DFT code, but for the crystal, the spin–orbit shifts and the glass's ε∞, which are VASP's.", "check_against_measurements": {"summary": "This method failed its check, against 20 barriers for holes by photoemission on MoS₂ and WS₂ of one or more layers. A change of insulator was 1.31 eV off (root mean square), where 0.5 was allowed and predicting no change gives 1.28. The values were 1.0 eV off, and the worst, one each of TiO₂ and ZnO, 2.5 eV. Three changes of channel on silica were 0.95 eV off, against 0.57. Six conduction edges by internal photoemission were from 0.4 eV too low to 1.4 eV too high. These figures are from before hydrogen was tethered to the anions in the melt. The channel's gap, which the barrier for electrons subtracts, is unchecked, as are the density, the permittivity and the bonds.", "properties": {}}, "caveats": ["The barriers rest on the dipoles of the film's faces, which the potential and the assumed amount of hydrogen set, and the standard errors leave that out. The potential feels no long-range field, and nothing keeps a film unpolarised. So a stack's barriers are for the film's middle, between faces whose own can differ by 2 eV. An insulator that is grown on a sheet may meet it quite differently, and its screening of the sheet's gap isn't included.", "A stack has a gap if r²SCAN gives it over 0.3 eV at its one k-point. The others are averaged in, and the mean is unsound if they are the majority.", "By our own rule, a cell is partly crystallised if its cations' strongest Bragg peak is over half a perfect crystal's. Glassy ones have 0.15 to 0.4 of it, and some lie between.", "The hybrid's gaps of these glasses can miss those of real films by about 2 eV either way. Silica's is 9.9 eV against a measured 8.9 (Afanas'ev and Stesmans, 2000).", "The quick quench leaves defects in some films, such as molecules of water, or silicon with under four anions."], "this_stack": {"electron_barrier_ev": 2.351, "hole_barrier_ev": 1.306, "r2scan_gap_at_one_k_point_ev": 2.067}, "mean_of_all_stacks": {"electron_barrier_ev": 2.744, "hole_barrier_ev": 0.913, "percent_with_a_gap": 100.0}, "partly_crystallised": false, "strongest_bragg_peak_of_the_cations": 0.224, "closest_pair_across_without_hydrogen": {"atoms": "S–O", "angstrom": 2.74}, "hydrogens_on_no_anion": 0, "oxygens_with_two_or_more_hydrogens": 1, "quench_ps": 15.3, "structure_from_learned_potential": {"lattice_angstrom": [[10.97, 0.0, 0.0], [-5.485, 9.5, 0.0], [0.0, 0.0, 26.318]], "sites_fractional": [["W", 0.1512, 0.6518, 0.0544], ["S", 0.8173, 0.3178, 0.9949], ["S", 0.8158, 0.315, 0.1139], ["W", 0.3159, 0.9838, 0.0548], ["S", 0.9815, 0.6503, 0.9971], ["S", 0.9834, 0.6493, 0.1141], ["W", 0.1498, 0.1508, 0.0548], ["S", 0.8158, 0.8151, 0.9972], ["S", 0.8169, 0.8187, 0.1145], ["W", 0.3183, 0.4841, 0.054], ["S", 0.9844, 0.1518, 0.9955], ["S", 0.983, 0.1512, 0.1141], ["W", 0.4824, 0.8161, 0.0538], ["S", 0.1505, 0.4844, 0.9948], ["S", 0.1528, 0.4858, 0.1124], ["W", 0.483, 0.317, 0.0548], ["S", 0.1483, 0.983, 0.9957], ["S", 0.1502, 0.9851, 0.1149], ["W", 0.6494, 0.6496, 0.0558], ["S", 0.3165, 0.3162, 0.9951], ["S", 0.3166, 0.3182, 0.114], ["W", 0.8176, 0.9849, 0.0545], ["S", 0.4852, 0.6501, 0.995], ["S", 0.4829, 0.6513, 0.114], ["W", 0.6496, 0.1507, 0.0538], ["S", 0.3167, 0.8184, 0.995], ["S", 0.3175, 0.8178, 0.1139], ["W", 0.8152, 0.4821, 0.0553], ["S", 0.4822, 0.1505, 0.995], ["S", 0.4841, 0.1507, 0.114], ["W", 0.9838, 0.818, 0.0559], ["S", 0.6499, 0.4843, 0.9957], ["S", 0.6492, 0.4831, 0.1146], ["W", 0.9835, 0.3173, 0.0544], ["S", 0.6508, 0.9837, 0.9947], ["S", 0.6482, 0.9827, 0.1122], ["Sr", 0.9054, 0.192, 0.2748], ["Ti", 0.1587, 0.6114, 0.6216], ["O", 0.5726, 0.7447, 0.4888], ["O", 0.6836, 0.6346, 0.3898], ["O", 0.2499, 0.8542, 0.7558], ["O", 0.7059, 0.7332, 0.8316], ["Sr", 0.2571, 0.9439, 0.8413], ["Sr", 0.627, 0.2076, 0.4211], ["O", 0.3768, 0.3757, 0.3119], ["O", 0.8601, 0.7183, 0.7456], ["Ti", 0.5203, 0.3744, 0.2613], ["O", 0.7852, 0.4909, 0.8494], ["O", 0.4748, 0.97, 0.4726], ["Sr", 0.9477, 0.4047, 0.8606], ["O", 0.4287, 0.9182, 0.3411], ["O", 0.0841, 0.7649, 0.2304], ["Sr", 0.327, 0.1471, 0.7308], ["O", 0.0975, 0.5577, 0.789], ["O", 0.4807, 0.1674, 0.8007], ["Ti", 0.3013, 0.8698, 0.507], ["O", 0.7848, 0.5525, 0.6507], ["Sr", 0.9734, 0.9184, 0.5148], ["O", 0.386, 0.1857, 0.2577], ["O", 0.3486, 0.4484, 0.5147], ["Ti", 0.9839, 0.2217, 0.466], ["O", 0.2461, 0.1464, 0.3844], ["Sr", 0.873, 0.5116, 0.7376], ["Ti", 0.5607, 0.87, 0.7304], ["O", 0.4543, 0.7885, 0.2394], ["O", 0.2182, 0.4873, 0.5987], ["O", 0.1335, 0.1714, 0.4872], ["O", 0.7416, 0.0375, 0.212], ["O", 0.7036, 0.9339, 0.3058], ["O", 0.1091, 0.5866, 0.4069], ["Ti", 0.6434, 0.1632, 0.8052], ["Ti", 0.8378, 0.8359, 0.7868], ["O", 0.0801, 0.1266, 0.2856], ["Ti", 0.0115, 0.0585, 0.8569], ["Sr", 0.3231, 0.5907, 0.4411], ["O", 0.402, 0.7218, 0.8749], ["Ti", 0.7925, 0.5422, 0.3693], ["Sr", 0.9513, 0.8612, 0.2784], ["Sr", 0.2981, 0.518, 0.2592], ["O", 0.8362, 0.6632, 0.5325], ["O", 0.6359, 0.4633, 0.3211], ["O", 0.7732, 0.3762, 0.5442], ["O", 0.9457, 0.6898, 0.3413], ["Sr", 0.3457, 0.9416, 0.2493], ["O", 0.1486, 0.8538, 0.4742], ["O", 0.2205, 0.2311, 0.5937], ["Ti", 0.5149, 0.5272, 0.3571], ["O", 0.6887, 0.3709, 0.2336], ["O", 0.5614, 0.9491, 0.6708], ["O", 0.7109, 0.8458, 0.734], ["O", 0.0757, 0.0593, 0.694], ["O", 0.3954, 0.4871, 0.8556], ["O", 0.8405, 0.3967, 0.3473], ["O", 0.4324, 0.2455, 0.467], ["O", 0.6361, 0.9397, 0.4105], ["O", 0.8974, 0.9735, 0.9071], ["O", 0.2161, 0.141, 0.8649], ["Ti", 0.8056, 0.5285, 0.5782], ["Ti", 0.0565, 0.1299, 0.6356], ["O", 0.3271, 0.7669, 0.6227], ["Sr", 0.8775, 0.7133, 0.892], ["O", 0.2643, 0.6927, 0.5133], ["O", 0.5831, 0.9753, 0.7867], ["O", 0.4178, 0.4416, 0.4139], ["O", 0.265, 0.3127, 0.7715], ["O", 0.1934, 0.9699, 0.3084], ["O", 0.4961, 0.4872, 0.2223], ["O", 0.7751, 0.4776, 0.4336], ["Ti", 0.5928, 0.492, 0.6499], ["O", 0.7213, 0.7519, 0.2288], ["Ti", 0.4796, 0.9659, 0.609], ["O", 0.8079, 0.2849, 0.7722], ["O", 0.5873, 0.9405, 0.56], ["Ti", 0.5531, 0.8628, 0.3507], ["Sr", 0.1858, 0.8427, 0.3819], ["Ti", 0.1974, 0.3541, 0.552], ["O", 0.506, 0.3766, 0.7016], ["Sr", 0.9906, 0.5564, 0.4905], ["Sr", 0.6146, 0.533, 0.4801], ["Ti", 0.2566, 0.3176, 0.8396], ["O", 0.0708, 0.268, 0.8503], ["O", 0.5877, 0.4605, 0.5803], ["Sr", 0.0026, 0.2366, 0.7477], ["Sr", 0.9386, 0.5212, 0.265], ["O", 0.046, 0.4012, 0.2209], ["Ti", 0.2871, 0.255, 0.4392], ["O", 0.0862, 0.4231, 0.3187], ["O", 0.8733, 0.2715, 0.4298], ["O", 0.1251, 0.3358, 0.4185], ["Ti", 0.2205, 0.6825, 0.7458], ["O", 0.4579, 0.6616, 0.3483], ["Sr", 0.8017, 0.1845, 0.5836], ["Ti", 0.0116, 0.4147, 0.3792], ["O", 0.009, 0.5976, 0.587], ["Sr", 0.8432, 0.8099, 0.6654], ["Sr", 0.6631, 0.9224, 0.8713], ["Sr", 0.4271, 0.216, 0.5589], ["Sr", 0.4671, 0.6721, 0.5773], ["Sr", 0.5063, 0.5499, 0.7703], ["O", 0.0253, 0.3303, 0.5233], ["O", 0.1136, 0.7138, 0.8882], ["Ti", 0.6263, 0.9238, 0.4832], ["O", 0.1045, 0.5915, 0.6878], ["O", 0.4002, 0.6956, 0.7425], ["O", 0.5619, 0.1503, 0.6138], ["O", 0.9319, 0.9855, 0.5971], ["O", 0.5827, 0.6468, 0.6544], ["Ti", 0.2423, 0.1538, 0.3099], ["Ti", 0.6429, 0.8712, 0.2385], ["O", 0.8861, 0.0298, 0.8037], ["O", 0.3267, 0.963, 0.567], ["O", 0.9755, 0.2313, 0.6508], ["O", 0.0077, 0.8936, 0.8286], ["O", 0.7002, 0.163, 0.8682], ["O", 0.8257, 0.0418, 0.4905], ["H", 0.0697, 0.7502, 0.1943], ["H", 0.6483, 0.6523, 0.2228], ["H", 0.6769, 0.3359, 0.1993], ["H", 0.0347, 0.3872, 0.1848], ["H", 0.145, 0.7167, 0.9225], ["H", 0.3964, 0.6272, 0.8685], ["H", 0.6879, 0.4234, 0.856], ["H", 0.3051, 0.7011, 0.8764]]}, "structure_after_r2scan": {"lattice_angstrom": [[10.97, 0.0, 0.0], [-5.485, 9.5, 0.0], [0.0, 0.0, 26.318]], "sites_fractional": [["W", 0.0943, 0.595, 0.0507], ["S", 0.7597, 0.2609, 0.9916], ["S", 0.7598, 0.2594, 0.1114], ["W", 0.2603, 0.9274, 0.0511], ["S", 0.9246, 0.5924, 0.9924], ["S", 0.9276, 0.5937, 0.1112], ["W", 0.0934, 0.0948, 0.0504], ["S", 0.7575, 0.7579, 0.9928], ["S", 0.7606, 0.7611, 0.1115], ["W", 0.2618, 0.4272, 0.0503], ["S", 0.9263, 0.0954, 0.9916], ["S", 0.9282, 0.0946, 0.111], ["W", 0.4276, 0.7599, 0.0511], ["S", 0.0934, 0.4272, 0.9908], ["S", 0.095, 0.4274, 0.1084], ["W", 0.4266, 0.2602, 0.0512], ["S", 0.0931, 0.9266, 0.9913], ["S", 0.0936, 0.9289, 0.1106], ["W", 0.5928, 0.5926, 0.0526], ["S", 0.2613, 0.2608, 0.9908], ["S", 0.2599, 0.2607, 0.1106], ["W", 0.7614, 0.928, 0.0514], ["S", 0.4292, 0.594, 0.9915], ["S", 0.4253, 0.5932, 0.1114], ["W", 0.5936, 0.0936, 0.0512], ["S", 0.2625, 0.7619, 0.9916], ["S", 0.2609, 0.7606, 0.1108], ["W", 0.7589, 0.4261, 0.052], ["S", 0.427, 0.0938, 0.9914], ["S", 0.4268, 0.0933, 0.111], ["W", 0.9265, 0.7607, 0.0516], ["S", 0.5937, 0.4277, 0.9919], ["S", 0.5923, 0.4253, 0.1118], ["W", 0.9261, 0.2599, 0.0512], ["S", 0.5945, 0.9271, 0.9914], ["S", 0.5935, 0.9265, 0.1107], ["Sr", 0.9313, 0.2304, 0.2736], ["Ti", 0.1616, 0.615, 0.6242], ["O", 0.6048, 0.7804, 0.5023], ["O", 0.7026, 0.6742, 0.3922], ["O", 0.2337, 0.784, 0.7683], ["O", 0.7146, 0.7311, 0.8194], ["Sr", 0.2564, 0.9244, 0.8396], ["Sr", 0.6617, 0.2719, 0.4456], ["O", 0.4031, 0.4081, 0.3125], ["O", 0.9032, 0.7394, 0.7408], ["Ti", 0.5479, 0.4094, 0.2634], ["O", 0.7889, 0.4791, 0.832], ["O", 0.4972, 0.0184, 0.4754], ["Sr", 0.9439, 0.3747, 0.855], ["O", 0.429, 0.9265, 0.3409], ["O", 0.1134, 0.8026, 0.2307], ["Sr", 0.3508, 0.1669, 0.7251], ["O", 0.1186, 0.487, 0.7859], ["O", 0.4799, 0.1352, 0.7915], ["Ti", 0.3229, 0.9121, 0.5085], ["O", 0.7943, 0.5601, 0.6528], ["Sr", 0.9795, 0.9441, 0.5109], ["O", 0.413, 0.2208, 0.2588], ["O", 0.3623, 0.4804, 0.5117], ["Ti", 0.002, 0.2606, 0.4677], ["O", 0.2638, 0.1892, 0.3859], ["Sr", 0.8891, 0.514, 0.7383], ["Ti", 0.5942, 0.8481, 0.7202], ["O", 0.4803, 0.8243, 0.2376], ["O", 0.2445, 0.5158, 0.5992], ["O", 0.1403, 0.2023, 0.4877], ["O", 0.7686, 0.0677, 0.2096], ["O", 0.719, 0.9795, 0.3081], ["O", 0.1379, 0.6303, 0.4089], ["Ti", 0.6454, 0.1348, 0.7943], ["Ti", 0.8619, 0.8459, 0.7803], ["O", 0.1084, 0.1673, 0.2839], ["Ti", 0.0141, 0.0384, 0.8635], ["Sr", 0.3549, 0.6392, 0.4415], ["O", 0.4112, 0.6947, 0.8739], ["Ti", 0.8197, 0.5886, 0.3724], ["Sr", 0.9833, 0.9036, 0.2772], ["Sr", 0.3247, 0.5536, 0.2617], ["O", 0.8547, 0.6854, 0.5399], ["O", 0.6632, 0.503, 0.3235], ["O", 0.7415, 0.3765, 0.5415], ["O", 0.969, 0.7387, 0.3433], ["Sr", 0.3714, 0.9765, 0.2533], ["O", 0.1635, 0.8878, 0.4773], ["O", 0.242, 0.261, 0.5908], ["Ti", 0.5395, 0.5612, 0.3578], ["O", 0.7193, 0.4041, 0.2379], ["O", 0.5652, 0.9264, 0.6659], ["O", 0.7834, 0.9014, 0.7244], ["O", 0.1087, 0.0817, 0.6886], ["O", 0.4063, 0.457, 0.8711], ["O", 0.874, 0.4538, 0.3514], ["O", 0.4457, 0.2869, 0.4723], ["O", 0.6066, 0.9087, 0.4167], ["O", 0.8849, 0.9304, 0.9081], ["O", 0.2183, 0.114, 0.8758], ["Ti", 0.8055, 0.5359, 0.5799], ["Ti", 0.0793, 0.1528, 0.6318], ["O", 0.3128, 0.7857, 0.6253], ["Sr", 0.8682, 0.6891, 0.8829], ["O", 0.2901, 0.7365, 0.5133], ["O", 0.5974, 0.9493, 0.7768], ["O", 0.4388, 0.4796, 0.4145], ["O", 0.2706, 0.2884, 0.7843], ["O", 0.2196, 0.0098, 0.3103], ["O", 0.5257, 0.5224, 0.2233], ["O", 0.8081, 0.5345, 0.4389], ["Ti", 0.6108, 0.5269, 0.6557], ["O", 0.7459, 0.7875, 0.2346], ["Ti", 0.4772, 0.9823, 0.6142], ["O", 0.808, 0.2681, 0.7639], ["O", 0.5899, 0.9744, 0.5628], ["Ti", 0.5617, 0.8832, 0.3505], ["Sr", 0.2071, 0.8834, 0.3844], ["Ti", 0.2151, 0.3834, 0.5503], ["O", 0.5127, 0.4049, 0.7046], ["Sr", 0.0212, 0.6056, 0.4932], ["Sr", 0.6294, 0.5717, 0.4835], ["Ti", 0.2597, 0.2915, 0.8529], ["O", 0.0783, 0.2481, 0.8681], ["O", 0.5954, 0.4974, 0.5862], ["Sr", 0.0145, 0.229, 0.7464], ["Sr", 0.9668, 0.5633, 0.2692], ["O", 0.0752, 0.4477, 0.2231], ["Ti", 0.3029, 0.2966, 0.4414], ["O", 0.1079, 0.4562, 0.321], ["O", 0.8958, 0.3107, 0.4287], ["O", 0.1501, 0.381, 0.4233], ["Ti", 0.2366, 0.6364, 0.7481], ["O", 0.4767, 0.6867, 0.3412], ["Sr", 0.8123, 0.2073, 0.5869], ["Ti", 0.0383, 0.457, 0.3815], ["O", 0.9988, 0.5756, 0.5893], ["Sr", 0.8955, 0.8297, 0.6601], ["Sr", 0.6679, 0.9058, 0.8642], ["Sr", 0.4551, 0.2498, 0.5639], ["Sr", 0.49, 0.7095, 0.5865], ["Sr", 0.501, 0.5256, 0.7836], ["O", 0.0382, 0.3636, 0.5259], ["O", 0.0911, 0.6762, 0.8828], ["Ti", 0.6357, 0.9517, 0.4881], ["O", 0.1138, 0.5728, 0.6898], ["O", 0.4274, 0.6769, 0.7397], ["O", 0.5558, 0.1614, 0.6304], ["O", 0.9544, 0.0079, 0.5937], ["O", 0.618, 0.6916, 0.6626], ["Ti", 0.2687, 0.1942, 0.3109], ["Ti", 0.6678, 0.9082, 0.2409], ["O", 0.9041, 0.0331, 0.8093], ["O", 0.3387, 0.9953, 0.5699], ["O", 0.9938, 0.2478, 0.649], ["O", 0.0171, 0.8859, 0.8284], ["O", 0.7018, 0.1433, 0.8586], ["O", 0.8287, 0.081, 0.4912], ["H", 0.1055, 0.783, 0.1947], ["H", 0.6718, 0.6882, 0.2283], ["H", 0.7067, 0.3653, 0.2041], ["H", 0.0668, 0.4384, 0.1868], ["H", 0.1312, 0.6736, 0.9151], ["H", 0.4062, 0.5989, 0.8767], ["H", 0.6962, 0.3972, 0.8346], ["H", 0.3149, 0.6711, 0.8671]]}, "definitions": "The barrier for holes is the channel's valence edge less the insulator's, and that for electrons is the insulator's conduction edge less the channel's. By our own rule, the glass's valence edge passes over one filled level for every 20 anions, which in oxides usually puts it 0.2 to 0.7 eV under the highest, and with nitrogen can put it further. Its conduction edge passes over up to as many empty levels that are spread over fewer than ten atoms.", "run_times": ["r²SCAN and HSE06 on the channel in our DFT code, 2 runs (3 to 12 atoms): 22 to 28 s each on 16 vCPUs (AMD EPYC, Intel Xeon).", "melt, quench and vibrations of the glass with PET-MAD, 6 runs (105 atoms): 3,037 to 3,179 s each on 4 vCPUs (AMD EPYC).", "r²SCAN relaxation of the glass in our DFT code, 6 runs (105 atoms): 158 to 1,038 s each on 16 vCPUs (AMD EPYC, Intel Xeon).", "levels of the glass in our DFT code, once with HSE06 and twice with dielectric-dependent PBE0, 6 runs (105 atoms): 430 to 1,844 s each on 16 vCPUs (AMD EPYC, Intel Xeon).", "melt and quench of the film with PET-MAD, 16 runs (127 atoms): 1,414 to 2,764 s each on 4 vCPUs (AMD EPYC, Intel Xeon).", "relaxation of the sheet on the film with PET-MAD and D3, 16 runs (163 atoms): 468 to 763 s each on 4 vCPUs (AMD EPYC).", "r²SCAN+rVV10 relaxation of the stack in our DFT code, 16 runs (163 atoms): 71 to 188 s each on 16 vCPUs (AMD EPYC, Intel Xeon)."]}